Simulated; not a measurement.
{"formula": "CeMoN3", "space_group": "Pnma", "property": "optical response and colour of a metal", "method": {"name": "r²SCAN", "program": "dft", "known_error": "In our tests on 21 metals, its reflectance near 633 nm missed the measured one by 4 percentage points in the median, but by 19 to 28 in copper, TiN and AuAl₂, and in an earlier test by 38 in VN."}, "notes": ["The spectrum is that of independent particles, without local fields or spin–orbit coupling. The free electrons' damping isn't calculated, but taken as 0.1 eV. The transitions between bands are smeared by 0.1 eV, and their lifetimes, which would smooth peaks and dips, are left out.", "A reflectance is a flat surface's at normal incidence, and the colour is that of its mirror reflection in daylight. They and ε are means over polarisations. The film is free-standing and has that mean ε, and the sunlight is AM1.5G. The sphere is far smaller than the wavelength, and a value for a range is a mean over photon energy.", "Correlation, which makes the electrons of a narrow f band heavier, is left out, so the real plasma energies are probably lower. r²SCAN misplaces the f levels of Ce, so the transitions from or to them are unreliable.", "The lowest plasmon is taken as the first energy at which ε₁ rises through zero with an ε₂ under 2, or under 5 if that zero is sharp. The strongest peak of energy loss can lie far higher. Over 8 eV ε₁ often grazes zero, so the plasmon can be many eV wide, and another zero could have counted. Its energy hasn't been tested against measurement.", "The remaining notes are on the crystal's structure and ground state.", "r²SCAN leaves the 4f electron of trivalent Ce at the Fermi level, which can make an insulator a metal. A partly filled 4f shell has several states in r²SCAN, and a calculation can end in one that is up to 0.1 eV per atom above the lowest."], "values": {"unscreened_plasma_energy_of_free_electrons_eV": 3.07, "least_unscreened_plasma_energy_over_polarisations_eV": 2.91, "polarisation_of_plasmon_and_onset": "none, as they are those of the mean ε", "lowest_plasmon_eV": 13.8, "interband_onset_eV": null, "reflectance_percent": {"450 nm": 43, "550 nm": 44, "633 nm": 44, "650 nm": 44}, "permittivity_at_633_nm": {"ε1": 8.2, "ε2": 16}, "interband_ε2": {"0.5 eV": 29, "0.75 eV": 23, "1 eV": 20, "1.25 eV": 14, "1.5 eV": 11, "2 eV": 16, "3 eV": 12, "5 eV": 5.5}, "colour_CIELAB": {"L*": 72, "a*": 0, "b*": 1, "C*": 1}, "sunlight_absorbed_by_an_opaque_piece_percent": 54, "daylight_through_a_10_nm_film_percent": 29, "width_of_hyperbolic_range_eV": 0.0, "absorption_of_a_small_sphere_in_water_um2_per_um3": {"400 to 700 nm": 14, "700 to 1350 nm": 6.9}, "mean_interband_ε2_from_800_to_2500_nm": 19}, "structure": {"cell": {"a": 5.602, "b": 7.837, "c": 5.5}, "sites": [["Ce", "4c", 0.0497, 0.25, 0.4962], ["Mo", "4a", 0, 0, 0], ["N", "4c", 0.481, 0.25, 0.5784], ["N", "8d", 0.1979, 0.5407, 0.6969]], "relaxed_in": "r²SCAN", "starting_structure": "a guess, made by putting other elements into another crystal's structure, and relaxing or resizing it with learned potentials"}, "ground_state": {"method": "r²SCAN", "program": "dft", "energy_above_hull_meV_per_atom": 0, "magnetic_order": "none"}, "notes_on_the_results": {"notes": ["The free electrons' plasma energy is 3.07 eV (3.1 along a, 3.2 along b and 2.9 along c). The mean ε₁ first rises through zero at 0.88 eV, but with an ε₂ of 22 that is too damped to count as a plasmon. The lowest zero that is sharp, or has little loss, is the plasmon at 13.80 eV.", "Up to 8 eV, the mean ε₂ of the transitions between bands has a local peak of 16 at 2.0 eV. It is already over 1 at 0.3 eV, the lowest energy that is looked at, so no onset is given. A clear window, in which it stays under 1 just above the plasmon, is looked for only where the plasmon lies under 5 eV.", "At 633 nm, depending on the polarisation, it reflects 44% along a, 43% along b and 46% along c, a contrast of 3 points.", "Between 0.5 and 5 eV, a small sphere of it in water absorbs with its most prominent peak at 4.80 eV, where its cross-section for each volume is 64 μm² per μm³ and ε is −0.67 + 6.3i for the polarisation that absorbs most. The sphere's plasmon needs ε₁ near −3.5 and a small ε₂.", "From 3.88 eV to 4.47 eV, ε₁ is negative for one polarisation and positive for another, and that is the widest of several such stretches. But to count as hyperbolic it has to be larger in size than ε₂ in both, and no such range is 0.05 eV wide. Within that stretch it comes nearest at 4.20 eV, where ε is −1.1 + 9.4i along a, −0.65 + 9.9i along b and 0.89 + 8.8i along c."]}, "run_times": {"this_property": ["r²SCAN single point with independent-particle optics (20 atoms, 240 k-points, 120-point k-mesh for the optics, 230 bands, k·p interpolation between the k-points): 2.8 min on 16 vCPUs (Intel Xeon)."]}}